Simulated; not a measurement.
{"formula": "ZnPtTeO6", "space_group": "P-31c", "property": "lattice thermal conductivity", "of": {"temperature_K": 300}, "method": {"name": "the phonons' Boltzmann equation with three-phonon, four-phonon and isotope scattering, and wave-like tunnelling between branches, on forces from r²SCAN", "program": "The DFT code, phono3py 4.13 and FourPhonon 1.3, with our own scripts for the force constants", "known_error": "In our test of r²SCAN near 300 K on 44 crystals that are bonded in three dimensions, it lay typically 13% above single crystals' measured values and 50% above polycrystals', and one in ten was off by a factor of 2."}, "notes": ["The conductivity is a mean over directions, for the perfect lattice as it is at 0 K, whether or not that survives to this temperature.", "The force constants were fitted to the forces in 78 randomly displaced supercells, with Born charges found by perturbation theory with r²SCAN.", "The strongest bonds set the cubic forces' share, which says little of a loosely held atom.", "The carriers' medians are weighted by the heat that each mode carries, and that of the free path needn't be the product of the other two. These medians follow whichever modes still carry the heat, so more scattering can raise them.", "The carriers' speed along a direction is only its part that way, and the figures that name no direction are of the mean.", "Branches are counted from the lowest at each wavevector.", "The phonons' mesh has 405 wavevectors, and a listed mode's share of the heat is that of all its equivalent wavevectors together. The modes nearest Γ also stand for the longer waves that the mesh misses, so their shares, and those of the lowest frequencies, depend on the mesh.", "Tunnelling between branches is in the conductivity, and is left out of the shares of the heat and of the medians.", "The crystal is taken as perfectly ordered, and any mixing of its elements on one kind of site, as in a solid solution, would usually lower the conductivity, and greatly if their masses differ widely.", "Wavevectors q are in the reciprocal axes of the conventional cell.", "The values leave out spin–orbit coupling.", "The remaining notes are on the crystal's structure and ground state.", "The gap of an oxide of Zn, Cd, In or tetravalent Sn in r²SCAN is often half the real one."], "structure": {"cell": {"a": 5.136, "c": 8.893}, "sites": [["Zn", "2b", 0, 0, 0], ["Pt", "2c", "1/3", "2/3", 0.25], ["Te", "2d", "2/3", "1/3", 0.25], ["O", "12i", 0.0091, 0.3541, 0.6317]], "relaxed_in": "r²SCAN", "starting_structure": "a calculated one from the Alexandria database"}, "values": {"conductivity_W_per_m_K": 10, "conductivity_by_axis_W_per_m_K": {"a": 12, "b": 12, "c": 5.3}, "isotopically_pure_conductivity_W_per_m_K": 10, "conductivity_in_100_nm_grains_W_per_m_K": 6.2, "conductivity_by_axis_within_one_100_nm_grain_W_per_m_K": {"a": 7.4, "b": 7.4, "c": 3.9}, "frequency_below_which_heat_is_carried_in_100_nm_grains_cm-1": {"50%": 88, "90%": 254}, "percent_of_heat_by_the_lowest_three_branches_in_100_nm_grains": 52, "lattice_thermal_diffusivity_mm2_per_s": 3.7, "isochoric_heat_capacity_MJ_per_m3_K": 2.68, "heat_carriers": {"median_free_path_nm": 45, "median_speed_km_per_s": 2.9, "median_lifetime_ps": 15, "percent_of_heat_capacity_that_carries_half_the_heat": 1.2}, "heat_carriers_along_the_best_direction": {"median_speed_km_per_s": 2.7, "median_lifetime_ps": 15, "percent_of_heat_capacity_that_carries_half_the_heat": 0.58}, "heat_carriers_along_the_worst_direction": {"median_speed_km_per_s": 1.7, "median_lifetime_ps": 13, "percent_of_heat_capacity_that_carries_half_the_heat": 0.81}, "frequency_below_which_heat_is_carried_cm-1": {"50%": 72, "90%": 179}, "percent_of_heat_by_frequency_cm-1": {"0 to 50": 18, "50 to 100": 58, "100 to 150": 11, "150 to 200": 4, "200 to 250": 3, "250 to 300": 1, "300 to 350": 2, "over 350": 4}, "percent_of_heat_by_branch": {"1": 11, "2": 29, "3": 23, "4": 9, "5": 10, "6": 2, "7 to 54": 14}, "modes_that_carry_the_most_heat": [{"branch": 3, "at": "q = (1/9, 0, 0)", "equivalent_wavevectors": 6, "frequency_cm-1": 53, "speed_km_per_s": 6.2, "lifetime_ps": 42, "percent_of_heat": 9.2}, {"branch": 2, "at": "q = (1/9, 0, 0)", "equivalent_wavevectors": 6, "frequency_cm-1": 29, "speed_km_per_s": 3.4, "lifetime_ps": 130, "percent_of_heat": 9.0}, {"branch": 3, "at": "q = (1/9, 0, 1/5)", "equivalent_wavevectors": 12, "frequency_cm-1": 60, "speed_km_per_s": 5.6, "lifetime_ps": 21, "percent_of_heat": 6.3}, {"branch": 2, "at": "q = (2/9, −1/9, 1/5)", "equivalent_wavevectors": 6, "frequency_cm-1": 56, "speed_km_per_s": 3.2, "lifetime_ps": 54, "percent_of_heat": 2.1}, {"branch": 1, "at": "q = (1/9, 0, 1/5)", "equivalent_wavevectors": 12, "frequency_cm-1": 31, "speed_km_per_s": 3.0, "lifetime_ps": 24, "percent_of_heat": 2.0}, {"branch": 4, "at": "q = (1/9, 1/9, 0)", "equivalent_wavevectors": 6, "frequency_cm-1": 90, "speed_km_per_s": 5.5, "lifetime_ps": 16, "percent_of_heat": 1.9}, {"branch": 2, "at": "q = (1/9, 0, 2/5)", "equivalent_wavevectors": 12, "frequency_cm-1": 50, "speed_km_per_s": 2.7, "lifetime_ps": 33, "percent_of_heat": 1.9}, {"branch": 2, "at": "q = (1/9, 1/9, 0)", "equivalent_wavevectors": 6, "frequency_cm-1": 49, "speed_km_per_s": 3.3, "lifetime_ps": 37, "percent_of_heat": 1.7}], "heat_capacity_weighted_anharmonic_linewidth_percent_of_frequency": 1.3, "cubic_forces_at_classical_thermal_displacements_percent_of_harmonic": 12, "four_phonon_percent_of_heat_carrying_phonons_scattering": 8, "tunnelling_percent_of_conductivity": 3}, "ground_state": {"method": "r²SCAN", "program": "dft", "energy_above_hull_meV_per_atom": 9, "magnetic_order": "none"}, "notes_on_the_results": {"notes": ["The conductivity would be 10% higher without four-phonon scattering, and 1% higher in the relaxation-time approximation.", "Our own correction for the longest sound waves, which phono3py's mesh samples poorly, gives 13% of the conductivity.", "The grains' walls are taken to scatter every phonon. The conductivity in grains includes 0.30 W/(m K) of tunnelling, which was calculated again with the walls' scattering added to the modes' widths. The values by axis within one grain include tunnelling.", "Tunnelling isn't calculated again for the mean values without four-phonon scattering and with one isotope of each element, but is held at 0.30 W/(m K).", "By the fitted force constants, the lowest optical mode at Γ is 67 cm⁻¹, moving the atoms mostly perpendicular to c, with 50% of its kinetic energy on Pt, 29% on Te and 21% on O; and the lowest mode of the waves that double the cell, at A, is 44 cm⁻¹, moving the atoms mostly perpendicular to c, with 43% of its kinetic energy on Pt, 27% on Te and 20% on O. A mode can be low because its atoms are heavy, so these shares needn't show which atom is held most loosely.", "A separate calculation of its harmonic spectrum, by frozen waves, found no imaginary mode at its own wavevectors.", "The remaining notes are on the crystal's structure and ground state.", "The crystal lies 9 meV per atom above another structure of this formula, one built by analogy with a form of NiPtTeO₆, in space group P4_2nm."]}, "run_times": {"this_property": ["Drawing of randomly displaced supercells: 2 s on 4 vCPUs (AMD EPYC).", "r²SCAN single point, 66 runs: from 8 s (72 atoms, 6 k-points) to 22 s (90 atoms, 2×2×2 k-mesh) on 16 vCPUs (AMD EPYC), summing to 14 min.", "r²SCAN single point, 16 runs (54 atoms): from 14 s (6 k-points) to 25 s (2×2×2 k-mesh) on 4 vCPUs (AMD EPYC), summing to 5.5 min.", "r²SCAN DFPT permittivity and Born charges with their ground state (18 atoms, 75 k-points, further k-points of its own for the field's response): 16 s on 16 vCPUs (AMD EPYC).", "phono3py and FourPhonon, phonon Boltzmann transport with three-phonon scattering and randomly sampled four-phonon processes, after a fit of force constants to given forces (18 atoms, 405 three-phonon q-points): 4.1 min on 16 vCPUs (AMD EPYC).", "Together these used 5.1 vCPU-hours."]}}